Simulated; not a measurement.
{"formula": "LuPb2", "space_group": "I4/mmm", "property": "electric field gradients and quadrupole couplings", "method": {"name": "r²SCAN", "program": "our DFT code", "known_error": "In our tests on 74 crystals, 83 quadrupole couplings of various elements lay typically 10% from the measured ones, and within 25% four times in five, though small ones can be far off."}, "notes": ["The gradients are for atoms at rest. Vzz is the tensor's principal value of largest size. A coupling is the size of eQVzz/h, for the isotope's tabulated quadrupole moment Q (Stone, IAEA, INDC(NDS)-0833, 2021).", "Spin–orbit coupling is left out, which can move the gradients at and beside Lu and Pb. In our tests it moved some heavy elements' by next to nothing, and Bi's in Bi₂Se₃ by over half.", "We haven't compared a gradient at Pb with measurement, so the known error doesn't cover it."], "caution": "Some of these results are doubtful; see the notes after them.", "structure": {"cell": {"a": 3.922, "c": 10.902}, "sites": [["Lu", "2a", 0, 0, 0], ["Pb", "4e", 0, 0, 0.3386]], "relaxed_in": "r²SCAN", "starting_structure": "a calculated one from the Materials Project"}, "values": {"sites": {"Lu": {"Vzz_1e21_V_per_m2": 9.29, "asymmetry": 0.0, "Vzz_axis": "along c", "isotope": "175Lu", "quadrupole_coupling_size_MHz": 784, "highest_NQR_line_MHz": 168}, "Pb": {"Vzz_1e21_V_per_m2": 1.74, "asymmetry": 0.0}}}, "ground_state": {"method": "r²SCAN", "program": "our DFT code", "energy_above_hull_meV_per_atom": 164, "magnetic_order": "none"}, "repeats": [{"of": "a calculation of field gradients", "report": ["Electric field gradients at Lu, by VASP in r²SCAN, for the crystal at rest. Vzz is the tensor's principal value of largest size, in 10²¹ V/m², and η its asymmetry. C_Q is the size of eQVzz/h, for ¹⁷⁵Lu, which has spin 7/2 and Q = +3490 mb. Every atom is held where it was in our DFT code's calculation of the field gradients.", "Lu: Vzz = +9.59 along c and η = 0, so ¹⁷⁵Lu has C_Q = 809 MHz and its highest NQR line at 173 MHz.", "Vzz at other sites: Pb +1.71.", "Spin–orbit coupling is left out, which can move the gradients at and beside Lu and Pb.", "In our tests in r²SCAN, gradients of over 10²¹ V/m² differed between the two codes by 2.5% in the median, and by 14% or more at one site in ten.", "The number of sites follows from the structure, which the repeat holds, so it isn't checked."]}], "notes_on_the_results": {"notes": ["At Pb, a coarser mesh of k-points may change the gradient by up to a quarter, or by 0.04 × 10²¹ V/m² where it is small.", "The remaining notes are on the crystal's structure and ground state.", "The crystal lies 164 meV per atom above another structure of this formula, one built by analogy with a form of YPb₂, in space group Cmcm."]}, "run_times": {"this_property": ["Our DFT code, r²SCAN single point with electric field gradients (3 atoms, 12,348 k-points): 13 s on 16 vCPUs (AMD EPYC).", "Our DFT code, r²SCAN single point with electric field gradients (3 atoms, 4,500 k-points): 20 s on 4 vCPUs (AMD EPYC).", "Together these used 4.8 vCPU-minutes."]}}